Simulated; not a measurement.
{"formula": "Eu3Rh4Al12", "space_group": "P6_3/mmc", "property": "relaxed structure and formation energy", "method": {"name": "r²SCAN", "program": "dft", "known_error": "On alloys and other crystals with few anions or none in our tests, it missed measured formation enthalpies by 0.05 eV per atom and volumes by 1.5% on average. Its competing phases and elements may have used any of our builds. Put on one zero, their energies agreed within 0.13 meV per atom in nine of ten, but about one magnetic run in fifty ended in another state."}, "notes": ["A learned potential took the relaxation's first steps, and DFT finished it. No distortion of lower symmetry was looked for, except any that an order of spins or orbitals brings, so the crystal may be unstable against one.", "The hull is built from a list of measured and predicted phases of these elements, in the same method. Most of those were relaxed by a learned potential and then loosely by DFT, which in a few left the potential's cell as it was.", "In our tests the cohesive energies of 22 transition metals missed by 0.4 eV per atom on average, and a compound carries its elements' errors in proportion.", "The states at the Fermi level are averaged over about 0.1 eV.", "A label such as Rh1 counts that element's sites, in the structure's order.", "Our list of phases has no other structure of this formula, so none was compared.", "r²SCAN puts Eu's filled 4f levels too high, which narrows the gap of a compound of divalent Eu or closes it, and its volume can be 5% too small.", "r²SCAN can choose the wrong magnetic order in a metal."], "caution": "Some of these results are doubtful; see the notes after them.", "values": {"formation_energy_eV_per_atom": -0.787, "energy_above_hull_meV_per_atom": 0, "cohesive_energy_eV_per_atom": 4.55, "band_gap_eV": 0.0, "states_at_fermi_level_per_eV_per_atom": 0.52, "unenhanced_sommerfeld_coefficient_mJ_per_K2_per_mol_of_atoms": 1.23, "density_g_per_cm3": 6.07, "volume_Å3_per_atom": 17.14, "magnetic_order": "ferromagnetic", "kind_of_order_is_decided_in_this_method": false, "net_moment_μB_per_formula_unit": 21.63, "dimensions_of_bonding": 3, "is_polar": false, "nearest_neighbours_Å": {"Rh–Al": 2.4, "Eu–Al": 2.96}, "neighbours": {"Eu": "11 Al at 2.96 to 3.22 Å, 4 Rh at 3.38 Å and 2 Eu at 3.71 Å", "Rh1": "8 Al (2 at 2.40 and 6 at 2.60 Å) [cube]", "Rh2": "8 Al (2 at 2.55, 2 at 2.59 and 4 at 2.69 Å) and 4 Eu at 3.38 Å [icosahedron]", "Al1": "2 Rh at 2.40 Å (180° apart), 3 Eu at 2.96 Å and 6 Al at 2.99 Å", "Al2": "3 Rh at 2.55 Å, 6 Al (3 at 2.73 and 3 at 2.92 Å) and 3 Eu at 3.19 Å [icosahedron]", "Al3": "2 Rh at 2.59 Å, 8 Al (2 at 2.76, 4 at 2.82 and 2 at 2.92 Å) and 2 Eu at 3.07 Å [icosahedron]", "Al4": "3 Rh (1 at 2.60 and 2 at 2.69 Å), 7 Al at 2.73 to 3.32 Å and 3 Eu (1 at 3.18 and 2 at 3.22 Å)"}, "lowest_mixture_of_other_formulas": [{"formula": "Eu2Rh3Al9", "space_group": "Cmcm", "share_of_atoms": 0.737, "formation_energy_eV_per_atom": -0.774, "structure_is_by_analogy": true}, {"formula": "EuAl2", "space_group": "Fd-3m", "share_of_atoms": 0.158, "formation_energy_eV_per_atom": -0.442, "structure_is_from": "the Materials Project"}, {"formula": "RhAl", "space_group": "Pm-3m", "share_of_atoms": 0.105, "formation_energy_eV_per_atom": -1.167, "structure_is_from": "the Materials Project"}], "energy_above_that_mixture_meV_per_atom": -24}, "measured": ["Measured at 293 K: a = 8.876 Å and c = 9.612 Å (Stegemann et al., Dalton Transactions, 2020; COD 7704165). The relaxed volume is 0.7% smaller. In the measured cell, the relaxed fractional coordinates put every atom within 0.04 Å of its measured place.", "Measured: volume 17.26 Å³/atom (293 K, diffraction)."], "structure": {"cell": {"a": 8.845, "c": 9.612}, "sites": [["Eu", "6h", 0.1935, 0.387, 0.25], ["Rh", "2a", 0, 0, 0], ["Rh", "6g", 0.5, 0, 0], ["Al", "2b", 0, 0, 0.25], ["Al", "4f", "1/3", "2/3", 0.0047], ["Al", "6h", 0.5628, 0.1256, 0.25], ["Al", "12k", 0.1626, 0.3252, 0.5774]], "relaxed_in": "r²SCAN", "before_relaxation": {"source": "a measured one from the Crystallography Open Database", "space_group": "P6_3/mmc", "cell": {"a": 8.876, "c": 9.612}, "sites": [["Eu", "6h", 0.1911, 0.3822, 0.25], ["Rh", "2a", 0, 0, 0], ["Rh", "6g", 0.5, 0, 0], ["Al", "2b", 0, 0, 0.25], ["Al", "4f", "1/3", "2/3", 0.0054], ["Al", "6h", 0.5621, 0.1242, 0.25], ["Al", "12k", 0.1621, 0.3242, 0.5778]]}}, "notes_on_the_results": {"notes": ["Another state ties with parallel spins, which are shown by convention.", "The formation energy is relative to distorted bcc Eu (antiferromagnetic in r²SCAN), fcc Rh and fcc Al.", "The relaxed crystal is itself among the listed phases, and the Materials Project or the COD lists a sample in its space group.", "The magnetic order is undecided, since the lowest states are too close to rank with confidence."]}, "run_times": {"relaxation_and_ground_state": ["The learned potential PET-OMat, first guess at the structure, which DFT may not use (38 atoms): 8 s on 4 vCPUs (Intel Xeon).", "r²SCAN single point, 17 runs (spin-polarised): from 17 s (38 atoms, 3×3×3 k-mesh) to 2.7 min (76 atoms, 90 k-points) on 16 vCPUs (AMD EPYC), summing to 19 min.", "r²SCAN relaxation, 2 runs (spin-polarised, 4 steps): 49 s (38 atoms, 100 k-points) and 5.2 min (76 atoms, 90 k-points) on 16 vCPUs (AMD EPYC).", "r²SCAN single point with band energies (38 atoms, 180 k-points, bands at 58 k-points, spin-polarised): 85 s on 16 vCPUs (AMD EPYC).", "Together these used 7.0 vCPU-hours."]}}